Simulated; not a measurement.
{"formula": "Ti4Co2Ni3", "space_group": "C2/m", "property": "magnetic ordering temperature, exchange couplings and magnons", "method": {"name": "r²SCAN linear response, with a classical Monte Carlo", "program": "The DFT code and UppASD 6.0.2"}, "notes": ["The spins are turned slightly, with all the electrons free to relax, and the energy is mapped on E = −Σ J e·e over pairs of unit vectors, so a positive J favours parallel spins.", "The Curie–Weiss temperature is much rougher than an ordering temperature, and can have the wrong sign where couplings compete.", "A coupling's neighbours are the number of such pairs that an atom of its first site has, on average.", "An element's sites are numbered as they come in the structure.", "The remaining notes are on the crystal's structure and ground state.", "r²SCAN puts the magnetic metals Cr, Fe and Co too low in energy beside many of their compounds, so one that has been made can seem unstable, most of all where that element is among its competing phases.", "r²SCAN can give a metal moments that are too large, or that the real one lacks, and can choose the wrong order."], "caution": "Some of these results are doubtful; see the notes after them.", "structure": {"cell": {"a": 7.759, "b": 3.937, "c": 7.752, "beta": 100}, "sites": [["Ti", "4i", 0.034, 0, 0.3377], ["Ti", "4i", 0.3421, 0, 0.1143], ["Co", "4i", 0.3111, 0, 0.7777], ["Ni", "2a", 0, 0, 0], ["Ni", "4i", 0.3392, 0, 0.4534]], "relaxed_in": "r²SCAN", "starting_structure": "a calculated one from the Alexandria database"}, "values": {"curie_temperature_K": 241, "mean_field_temperature_K": 291, "curie_weiss_temperature_K": 291, "model_keeps_the_order": true, "magnon_bandwidth_meV": 207, "mean_spins_by_hirshfeld_partitioning_μB": {"Co": 1.24}, "chief_couplings": [{"pair": "Co–Co", "distance_Å": 3.94, "neighbours": 2, "J_meV": 0.7}, {"pair": "Co–Co", "distance_Å": 4.12, "neighbours": 1, "J_meV": 0.9}, {"pair": "Co–Co", "distance_Å": 4.22, "neighbours": 2, "J_meV": 1.5}, {"pair": "Co–Co", "distance_Å": 4.35, "neighbours": 4, "J_meV": 2.6}, {"pair": "Co–Co", "distance_Å": 4.68, "neighbours": 2, "J_meV": 12.5}, {"pair": "Co–Co", "distance_Å": 5.7, "neighbours": 2, "J_meV": 9.9}, {"pair": "Co–Co", "distance_Å": 5.88, "neighbours": 1, "J_meV": -6.9}, {"pair": "Co–Co", "distance_Å": 6.4, "neighbours": 1, "J_meV": 3.1}, {"pair": "Co–Co", "distance_Å": 6.86, "neighbours": 2, "J_meV": 3.6}]}, "ground_state": {"method": "r²SCAN", "program": "dft", "energy_above_hull_meV_per_atom": 120, "magnetic_order": "ferrimagnetic"}, "notes_on_the_results": {"notes": ["In this calculation it is a metal. The moments on Ti1 (0.45 μB), Ti2 (0.55 μB) and Ni1 (0.63 μB) count as induced, and not as spins. Induced moments are by Hirshfeld's partitioning. The spins of Co are given the atoms' own moments, by Hirshfeld's partitioning, since the DFT code's figure for the moment that turns with each is much smaller, or of the other sign. The magnons depend on that choice, and are rough.", "All of one atom's couplings add up to: Co +75.3 meV. The model fades them out between 12 and 24 Å, and each sum is of the faded ones, though the chief couplings are given whole.", "In the model this order is stable against every small turn, so no spiral, canting or other order lies lower.", "The magnons are from linear spin-wave theory without anisotropy, and the stiffness D of ħω = Dq² is 12100 meV Å², the geometric mean of three principal values that run from 7300 to 17000. That is an exchange stiffness A of 5.1 pJ/m. The stiffness is for the crystal's own net moment, which is 0.05 times the sum of the model's spins. With the two so far apart, neither stiffness is given as a value. The higher magnons would be broadened by the electrons' spin flips.", "The response is on a k-mesh of 972 points, with a smearing of 0.1 eV.", "A metal's distant couplings converge slowly. In our test on 142 metals of up to 16 atoms, by the force theorem, a k-mesh 1.5 times as fine, with the couplings faded out by 36 Å, changed the mean-field temperature by a median 1%. It changed those stiffnesses and magnon speeds that we would give as values by a median 3%, and one in ten by over 14%, and it reversed the order's stability against small turns in 9 of the metals."]}, "run_times": {"this_property": ["r²SCAN single point (9 atoms, 147 k-points, spin-polarised, light settings): 18 s on 4 vCPUs (Intel Xeon).", "r²SCAN single point with exchange couplings (9 atoms, 972 k-points, spin-polarised): 12 min on 16 vCPUs (Intel Xeon).", "UppASD, classical Heisenberg Monte Carlo temperature scan with the model's ground state and spin waves (2 spins and 991 couplings per cell, supercells of some thousands of spins): 6.7 min on 2 vCPUs (AMD EPYC).", "Together these used 3.4 vCPU-hours."]}}